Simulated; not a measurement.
{"material": "amorphous Nb₆₃Zr₂₂Ti₁₀Si₅ oxide", "family": "optical oxide films and glasses", "design": {"base": "Nb", "second": "Zr", "second_percent": 22, "third": "Ti", "third_percent": 10, "fourth": "Si", "fourth_percent": 5}, "nominal_atomic_percent": {"Nb": 19.0, "O": 69.83, "Si": 1.51, "Ti": 3.02, "Zr": 6.64}, "method": "One cell of this glass, which learned potentials quenched from the melt and DFT then relaxed. One cell's values scatter about the glass's. Springs kept the hot anions from pairing. So fast a quench leaves more disorder than a real glass has, and the composition may really crystallise or unmix. VASP then calculated the cells in r²SCAN+rVV10 at one k-point, without spin. A cell counts as relaxed if no force is over 0.15 eV/Å. A learned potential proposes how the ions follow a strain or a field, and directions in which it slides are pinned. That can leave one cell's modulus a fifth too high. The moduli are Voigt's averages, an upper bound. Neighbours are counted within 1.32 times the cation's usual distance to its three nearest anions, and their means are over the cations. The mean bond length averages each kind of bond's median. The formation energy is from the elements' crystals and molecules, whose runs had their own cutoff and k-meshes, with no correction. The electrons' responses are plain r²SCAN's. The spectrum is of independent electrons on a finer mesh, with the empty bands raised by HSE06's shift. Tauc's line is fitted where α is 30,000 to 200,000 per cm, and no gap is given where it ends well below the cells' lowest transitions. The index is at 633 nm, from ε∞ in a finite field, with that spectrum's dispersion.", "check_against_measurements": {"summary": "Against measurements on dense films and bulk glasses of oxides and oxynitrides, this method's mean error, and its root-mean-square error in a change, were: density 1% low and 5% (45 cases); Young's modulus 18% low and 21% (29 cases); index 1% high and 3% (34 cases); dielectric constant κ 3% low and 37% (76 cases); Tauc gap 13% low and 23% (31 cases, and 1 with no value). Over amorphous materials of all sorts, they were 1% high and 2% for 50 bond lengths, and 1% high and 13% for 53 coordination numbers. No formation energy or thermal conductivity was compared.", "properties": {"density": {"bar": "met", "least_change_taken_as_resolved": "12%"}, "Young's modulus": {"bar": "missed, with an error in a change of 21% (23% among films), against a bar of 11% and 64% for predicting no change", "least_change_taken_as_resolved": "26%"}, "refractive index": {"bar": "missed, with an error in a change of 4.1% among films, against a bar of 3.5% and 19% for predicting no change", "least_change_taken_as_resolved": "7%"}, "dielectric constant κ": {"bar": "missed, with an error in a change of 37% (45% among films), against a bar of 15% and 90% for predicting no change", "least_change_taken_as_resolved": "57%"}, "Tauc gap": {"bar": "missed, with an error in a change of 23%, against a bar of 9% and 39% for predicting no change", "least_change_taken_as_resolved": "26%"}, "mean bond length": {"bar": "missed, with an error in a change of 2.7% among films, against a bar of 2% and 22% for predicting no change", "least_change_taken_as_resolved": "4%"}, "mean coordination number": {"bar": "missed, with an error in a change of 13% (15% among films), against a bar of 10% and 69% for predicting no change", "least_change_taken_as_resolved": "17%"}}}, "atoms_in_the_cell": {"Nb": 20, "O": 72, "Si": 1, "Ti": 3, "Zr": 7}, "density_g_per_cm3": 4.52, "youngs_modulus_gpa": 75.975, "mean_coordination": 5.839, "mean_bond_length_angstrom": 1.998, "formation_energy_ev_per_atom": -3.054, "static_dielectric_constant": 21.474, "refractive_index": 2.167, "tauc_gap_ev": 4.169, "bulk_modulus_gpa": 64.012, "shear_modulus_gpa": 29.172, "electronic_dielectric_constant": 4.47, "hse06_gap_between_levels_at_gamma_ev": 4.183, "failures": [], "structure_from_the_learned_potential": {"cubic_cell_side_angstrom": 11.298, "positions_angstrom": {"Nb": [[7.139, 1.908, 6.798], [9.884, 10.53, 6.821], [3.238, 9.13, 3.409], [3.049, 3.468, 3.298], [0.627, 10.212, 9.202], [7.912, 6.949, 11.089], [9.93, 5.695, 3.934], [4.665, 2.354, 0.79], [2.587, 5.508, 0.874], [0.507, 2.748, 1.237], [8.864, 10.005, 10.763], [6.592, 5.235, 5.146], [7.74, 7.734, 7.912], [1.175, 3.844, 9.698], [8.92, 4.625, 9.018], [8.898, 0.438, 2.652], [1.244, 4.215, 6.145], [0.053, 8.705, 3.779], [5.075, 7.912, 6.139], [4.048, 8.969, 8.883]], "O": [[2.805, 3.238, 1.235], [7.488, 6.038, 9.327], [0.719, 2.31, 5.812], [10.336, 0.947, 3.631], [8.495, 5.489, 5.091], [6.251, 1.542, 8.306], [7.784, 1.874, 2.529], [4.939, 6.347, 5.084], [4.355, 7.846, 2.708], [9.348, 4.598, 2.63], [6.182, 9.245, 5.062], [4.074, 10.741, 3.687], [4.589, 10.642, 9.957], [11.18, 8.9, 7.643], [7.112, 10.441, 10.933], [2.17, 0.468, 8.781], [3.631, 8.892, 5.309], [6.384, 7.829, 0.58], [2.007, 0.045, 5.78], [6.054, 8.593, 7.959], [1.254, 0.925, 1.861], [10.978, 8.82, 10.348], [11.219, 4.728, 4.858], [7.189, 7.631, 3.316], [8.601, 3.659, 10.518], [9.665, 10.653, 9.164], [6.798, 6.678, 6.576], [10.503, 7.136, 2.733], [10.837, 4.507, 9.083], [8.637, 9.058, 6.933], [10.563, 7.433, 5.21], [7.414, 5.529, 0.968], [2.769, 4.291, 5.205], [1.633, 7.88, 3.919], [10.008, 2.457, 1.209], [1.664, 3.267, 7.913], [3.596, 1.635, 6.969], [8.158, 8.416, 9.634], [8.401, 3.461, 7.721], [3.893, 7.532, 7.559], [9.433, 11.122, 0.946], [2.477, 5.285, 2.748], [0.078, 0.158, 7.642], [6.044, 0.987, 5.644], [3.06, 9.755, 1.382], [1.635, 7.094, 0.662], [1.403, 10.283, 3.455], [6.351, 3.023, 0.528], [2.153, 9.138, 9.018], [1.002, 3.003, 3.103], [6.458, 4.953, 3.341], [4.845, 0.589, 1.024], [4.737, 3.123, 2.725], [4.417, 5.687, 0.889], [2.999, 1.762, 4.18], [9.696, 6.201, 10.943], [10.676, 10.074, 5.194], [9.442, 6.48, 7.753], [4.067, 2.341, 10.266], [6.421, 3.607, 5.975], [8.303, 10.182, 3.628], [8.699, 0.701, 6.59], [4.349, 10.457, 7.427], [4.415, 8.279, 10.505], [0.946, 2.278, 10.637], [0.945, 10.882, 10.92], [6.172, 9.879, 2.32], [0.008, 9.235, 1.829], [2.522, 4.981, 10.189], [0.946, 5.906, 7.039], [8.948, 8.409, 0.687], [0.627, 4.524, 0.558]], "Si": [[6.936, 9.219, 3.589]], "Ti": [[10.939, 7.213, 7.008], [1.391, 10.484, 1.341], [1.748, 1.244, 7.145]], "Zr": [[10.95, 7.523, 0.546], [1.097, 1.022, 4.089], [4.245, 0.966, 8.849], [5.258, 9.811, 0.527], [5.861, 6.534, 2.12], [4.163, 0.057, 5.617], [8.158, 3.529, 1.235]]}}, "structure_relaxed_by_dft": {"cubic_cell_side_angstrom": 11.196, "positions_angstrom": {"Nb": [[7.024, 1.836, 6.749], [9.755, 10.424, 6.85], [3.159, 9.18, 3.231], [2.932, 3.462, 3.342], [0.67, 10.099, 9.108], [7.786, 6.859, 10.98], [9.825, 5.762, 3.875], [4.553, 2.231, 0.894], [2.571, 5.521, 0.911], [0.42, 2.837, 1.264], [8.736, 9.888, 10.624], [6.629, 5.056, 5.015], [7.625, 7.518, 7.813], [1.195, 3.87, 9.658], [8.798, 4.511, 8.968], [8.561, 0.163, 2.56], [1.182, 4.255, 6.139], [11.143, 8.833, 3.741], [5.14, 7.829, 5.883], [4.061, 8.814, 8.672]], "O": [[2.718, 3.243, 1.302], [7.342, 5.936, 9.222], [0.567, 2.368, 5.833], [10.054, 0.76, 3.508], [8.473, 5.311, 5.142], [6.172, 1.464, 8.285], [7.653, 1.75, 2.508], [5.162, 6.399, 4.51], [4.585, 8.238, 2.413], [9.281, 4.655, 2.571], [6.547, 8.898, 4.99], [3.953, 10.793, 3.553], [4.492, 10.458, 9.913], [11.159, 8.832, 7.616], [6.982, 10.295, 10.877], [2.133, 0.423, 8.741], [3.811, 8.932, 5.107], [6.397, 7.834, 0.75], [1.877, 0.088, 5.79], [6.027, 8.558, 7.658], [1.14, 1.045, 1.859], [10.861, 8.729, 10.233], [11.148, 4.832, 4.796], [7.537, 7.294, 3.233], [8.386, 3.628, 10.481], [9.415, 10.495, 8.968], [6.577, 6.399, 6.558], [10.499, 7.12, 2.673], [10.712, 4.43, 9.023], [8.693, 8.78, 6.873], [10.463, 7.449, 5.145], [7.219, 5.473, 0.924], [2.741, 4.302, 5.247], [1.621, 7.998, 3.845], [9.841, 2.565, 1.161], [1.664, 3.284, 7.878], [3.509, 1.661, 6.954], [7.932, 8.312, 9.515], [8.275, 3.344, 7.661], [3.884, 7.448, 7.281], [9.283, 11.085, 0.861], [2.403, 5.303, 2.787], [0.013, 0.231, 7.684], [5.917, 0.889, 5.61], [2.892, 9.743, 1.258], [1.683, 7.134, 0.68], [1.321, 10.336, 3.375], [6.173, 2.964, 0.556], [2.197, 9.011, 9.019], [0.855, 3.06, 3.153], [6.617, 4.673, 3.2], [4.861, 0.453, 1.1], [4.631, 3.057, 2.812], [4.411, 5.685, 1.012], [2.803, 1.767, 4.199], [9.545, 6.133, 10.818], [10.774, 10.134, 5.31], [9.321, 6.329, 7.697], [3.911, 2.216, 10.294], [6.293, 3.478, 5.884], [9.021, 9.466, 3.675], [8.555, 0.635, 6.474], [4.228, 10.388, 7.377], [4.576, 8.085, 10.264], [0.935, 2.325, 10.598], [0.708, 10.92, 10.787], [6.962, 10.055, 2.591], [11.157, 9.224, 1.75], [2.576, 4.988, 10.142], [0.889, 5.927, 7.064], [8.867, 8.328, 0.647], [0.6, 4.63, 0.546]], "Si": [[7.485, 8.872, 3.635]], "Ti": [[10.766, 7.196, 6.943], [1.235, 10.525, 1.27], [1.649, 1.294, 7.147]], "Zr": [[10.859, 7.43, 0.551], [0.819, 1.073, 4.104], [4.189, 0.913, 8.816], [5.162, 9.601, 0.511], [5.824, 6.47, 2.234], [3.989, 0.134, 5.539], [7.958, 3.495, 1.359]]}}, "run_times": ["melt and quench on the learned potential PET-MAD-S 1.6 (with VASP's single points, to correct its pressure), 6 runs (96 to 103 atoms): 6,403 to 7,042 s each on 4 vCPUs (AMD EPYC).", "r²SCAN+rVV10 relaxation in VASP, 6 runs (96 to 103 atoms): 510 to 2,155 s each on 16 vCPUs (AMD EPYC, Intel Xeon).", "r²SCAN response to a field in VASP, 4 runs (96 to 103 atoms): 2,323 to 3,215 s each on 16 vCPUs (AMD EPYC, Intel Xeon).", "r²SCAN response to a field in VASP (again, by damped steps, as the Born charges had missed their sum rule), 2 runs (96 to 103 atoms): 2,869 to 7,979 s each on 16 vCPUs (AMD EPYC).", "r²SCAN+rVV10 force constants in VASP, 4 runs (96 to 103 atoms): 897 to 1,367 s each on 16 vCPUs (AMD EPYC, Intel Xeon).", "r²SCAN+rVV10 elastic constants in VASP, 6 runs (96 to 103 atoms): 717 to 1,650 s each on 16 vCPUs (AMD EPYC, Intel Xeon).", "HSE06 levels in VASP, 4 runs (96 to 103 atoms): 213 to 364 s each on 16 vCPUs (AMD EPYC, Intel Xeon).", "r²SCAN optical spectrum in VASP, 4 runs (96 to 103 atoms): 531 to 1,210 s each on 16 vCPUs (AMD EPYC, Intel Xeon)."]}